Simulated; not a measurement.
{"formula": "FeAuO", "space_group": "Cm", "property": "magnetic moments under pressure", "method": {"name": "r²SCAN, from cells of slightly less and more volume with the shape and atoms relaxed, at 0 K", "program": "dft", "known_error": "In our tests of r²SCAN on three strongly magnetic metals, the net moment's fall with pressure was within 12% of the measured one in two of them, but three times too small in YFe₂, and in 29 crystals whose d ln m/d ln V was 1 or more, another meta-GGA found no magnetic order in half, and typically differed by a factor of two in the rest."}, "notes": ["The values leave out spin–orbit coupling.", "The remaining notes are on the crystal's structure and ground state.", "Without a U, r²SCAN can turn an insulating oxide or halide with moments into a metal.", "r²SCAN can give a metal moments that are too large, or that the real one lacks, and can choose the wrong order.", "r²SCAN puts the magnetic metals Cr, Fe and Co too low in energy beside many of their compounds, so this crystal's energy above the hull may be too high."], "caution": "The crystal's structure or ground state is in some doubt; see the notes after the results.", "structure": {"cell": {"a": 22.045, "b": 2.975, "c": 5.176, "beta": 93.99}, "sites": [["Fe", "2a", 0.0042, 0, 0.4961], ["Fe", "2a", 0.3666, 0, 0.5966], ["Fe", "2a", 0.5, 0, 0], ["Fe", "2a", 0.8668, 0, 0.129], ["Au", "2a", 0.165, 0, 0.2212], ["Au", "2a", 0.2732, 0, 0.9195], ["Au", "2a", 0.6653, 0, 0.7239], ["Au", "2a", 0.7712, 0, 0.4218], ["O", "2a", 0.0351, 0, 0.1788], ["O", "2a", 0.4141, 0, 0.952], ["O", "2a", 0.5333, 0, 0.6869], ["O", "2a", 0.9188, 0, 0.4673]], "relaxed_in": "r²SCAN", "starting_structure": "a calculated one from the Alexandria database"}, "values": {"log_moment_slope_with_log_volume": 0.21, "hydrostatic_bulk_modulus_GPa": 55.5}, "ground_state": {"method": "r²SCAN", "program": "dft", "energy_above_hull_meV_per_atom": 202, "magnetic_order": "ferrimagnetic"}, "notes_on_the_results": {"notes": ["With 2% less and more volume (steps of 0.02 in ln V), and the shape and atoms relaxed, in the same magnetic order, the pressure changes by +1.31 and −0.91 GPa, which is a bulk modulus of 55.5 GPa. Each 1% of volume changes a by 0.60%, b by 0.24% and c by 0.17%, and the angles too.", "The integral of the spin density's size, which is 1.32 μB per atom, changes by −0.43% when squeezed and by +0.40% when stretched, so d ln m/d ln V is 0.21. The net moment changes by −0.003 and +0.006 μB per formula unit.", "The remaining notes are on the crystal's structure and ground state.", "The crystal's relaxation began in space group Cm with 6 atoms in the primitive cell, and didn't keep that symmetry."]}, "run_times": {"this_property": ["r²SCAN relaxation in a fixed cell, 11 runs (24 atoms, 280 k-points, spin-polarised): from 4.3 min (8 steps) to 18 min (6 steps) on 16 vCPUs, summing to 1.8 h."]}}